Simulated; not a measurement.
{"film": "Ru", "face": "Ru(0001)", "precursor": "[RuCl2(CO)3]2", "co_reactants": ["HCOOH"], "about": "A calculated cycle of thermal atomic layer deposition (ALD), in growth on one face of the film itself, so it says nothing of nucleation on another material. Its values are calculated, and use a measurement only where they say so. The precursor and the process may never have been tried, and volatility wasn't calculated. * marks an adsorbed species, (g) a gas and (s) a solid. Formulas show which atoms are joined, and no multiple bonds.", "caveat": "In rev-vdW-DF2's tests of this slab with Cl, CO and an adatom, a finer k-mesh than the energies' moved an energy of adsorption by up to 0.01 eV (0.5%), a wider cell (where the site was the same) by 0.01 eV (0.6%), and more held layers by 0.07 eV (3.3%), where the percentages are of those energies' mean size.", "series": ["Thermal ALD on Ru(0001) with HCOOH, in which the metal's precursor changes", "Thermal ALD on Ru(0001) from [RuCl2(CO)3]2, in which the co-reactant changes", "Thermal ALD from [RuCl2(CO)3]2 and HCOOH, in which the film or its face changes"], "conditions": "[RuCl2(CO)3]2 at 10 Pa for 2 s, then HCOOH at 100 Pa for 10 s, each followed by 5 s in vacuum. Single RuCl2(CO)3 units are in equilibrium with larger molecules, which are taken to land as such units with no barrier.", "method": {"slab": "The slab was cut from the crystal at rev-vdW-DF2's lattice (a = 2.711, c = 4.276 Å), and is 6.4 Å thick, with its lowest 50% of atoms held.", "dft": "Plane-wave PAW DFT in our DFT code. Each adsorbed fragment and each step was calculated alone on a slab about 11 to 14 Å wide. Learned potentials proposed poses and paths, and rev-vdW-DF2 gave the structures and the adsorbates' harmonic vibrations. r²SCAN+rVV10, optB88-vdW and RPBE are single points on those. optB88-vdW is close kin to rev-vdW-DF2, so their agreement shows little. RPBE has no dispersion, and can leave a molecule unbound on those structures, which acts as a false barrier to its landing, so its kinetics means little for bulky precursors.", "network": "The steps were listed by rule: the loss of each ligand, the scissions of small fragments, chosen transfers of H and of ligands, and the ways to volatile products. A step outside that list may be faster. A metal complex or silane that any of our cycles doses is taken only in the pose in which it lands, even where a step makes it on the face. Some have a form that is lower by 0.2 to about 2 eV, so such a step can be far too slow. No step here joins C* to C2*, which can matter. ", "rates": "Harmonic transition-state theory, on the adsorbates' own modes less a saddle's lowest, with those under 50 cm⁻¹ raised to that, and ideal gases with their full entropy. There's no tunnelling, and equivalent paths count once. Diffusion and a molecule's landing in its adsorbed state are assumed to have no barrier. An atom joins or leaves a solid, with no barrier, as a bare adatom. On a flat face a lone one usually lies well above the solid, so the last ligand may leave more easily at a real step or island. A metal atom can also do so with one of the face's O, as at a kink, and in a further run with one halogen. Either can give etching, which may or may not be real. Where DFT's layers of a compound film's own elements, or of Al or Zn, gather into islands, atoms also pass straight between those and the solids, which can speed etching as well as growth, though a step's values are a lone adatom's. Other atoms first have to leave theirs.", "simulation": "Our own mean-field rate equations, with 15 sites a nm² and nothing fitted to measurements, ran from the clean face for up to 100 cycles. Residues can go on building up for thousands, so even a growth that isn't marked as still changing may later fall, or stop. By-products never return, one with a metal, Si or B but no C or H leaves no faster than its vapour pressure in that functional allows (where it isn't also a reactant, and the calculated solids and 100 Pa of O2 can make it up; RPBE's is often many powers of ten above the others', and can give false etching), and the face keeps its structure. In a cycle, residues stay on top and block the face, and a solid that their chemical potentials favour is only noted. The precursor was also run by itself, on the steps that all its cycles on this face share, and once more with its metal's carbides, nitrides, oxides and phosphides free to grow and one atomic layer of the film within reach. Any carbon of its own can also become graphite, with no barrier, in a third such run, and in no other. In those three its own O, and its N except on a nitride, are crowded as its other fragments are. No other solid has a surface of its own, so the model can miss the growth of an oxide that ends a real window. The cycles ended sooner only where they repeated exactly, or were very slow to integrate. Any others are marked as still changing if their deposit varied by over 5% plus 0.005 atoms a nm² in the last 30, unless they swing. A swing's mean can depend on the time steps. Bare foreign adatoms that are under 1e-20 a site name no solid, unless the face also holds islands of them, or bare carbon chains. A gas whose solids weren't calculated is assumed to have another halide's vapour pressure: RuCl3 takes RuI3's. In rev-vdW-DF2 at 300 °C, 37 pairs of one metal's like chlorides, bromides and iodides, of which at least one was under 100 Pa, differed by a mean 0.8 powers of ten (6% of the free energy of vaporisation), and Mo's and Rh's fluorides by up to 4.", "crowding": "A fragment's binding weakens as in DFT's layers of it, or of one with the same two or more atoms other than H, and steeply beyond the densest, which a small cell can make too sharp for a large ligand. Any other, and NH3, is raised by the layer's spreading pressure times its van der Waals footprint, and if it's volatile by at most its binding. Any attraction in DFT's layers is left out, unless single atoms gather into islands. A gas with a calculated vapour pressure counts as volatile above 1e-4 Pa, a sharp switch that can itself start or stop the growth. Only this cycle's own layers lend their curves, so another cycle on this face may crowd the same fragment differently. A molecule that may lie on top of the layer takes almost no room, so one that evaporates slowly can pile up past a layer. A metal complex's saddle is raised as its reactants are, and any other by the mean of its two sides. There are no hydrogen bonds between unlike species, so NH3 and H2O are hindered too much. In 5678 of our rev-vdW-DF2 calculations of a fragment or a saddle in a layer of another, made after this rule was chosen, the mean rise was 0.52 eV, and 0.80 eV by this rule, whose mean error was 0.50 eV (77% of the rises' mean size). 40% of those layers were of O, CO, Cl or F, and 75% on pure metals. A full layer can jam, since a step's products need their whole size in it, which can give a false lack of growth. Growth can be very sensitive to those sizes: making one residue 7% smaller cut one cycle's a hundredfold, and giving fragments that differ only in H their own sizes, in place of one, moved some onsets by over 200 K, in several functionals alike. The model also assumes that H crowds only H, that bare metal atoms crowd only each other, that a co-reactant's own O, N, halogen, Si, B, Al or Zn species crowd only each other (but for O beside a halide or oxide precursor), and that all the rest crowd each other. In DFT's layers those groups do crowd each other. The assumption stands in for a real layer's defects and for reactions on top of it, so the groups' amounts can add up to more than a real face holds. One further run has a single group."}, "checks_against_measurements": ["This model missed our pass mark against published processes (70% of each outcome right, and temperatures within 50 K, better than guessing their median and 75% in order). So did an earlier version, whose cases guided its changes. It ran at its own doses, on flat faces, and is fitted to no case, but wasn't built blind to any. Growth counted, self-limited or not, at any temperature that the paper tried, unless one foreign solid stayed favoured. The figures are rev-vdW-DF2's. Its new cases are too few for a pass. Of 6 processes that grew the metal, it grew it in 3, but all of those are just old cases with one more dose. In 6 that grew an oxide or a nitride, it grew no metal, but nothing else either. For 7 precursors, its temperatures of decomposition were a mean 219 K from the published ones (42% of the absolute temperature; +162 K with its sign), or 120 K (23%; +40 K) if their carbon can become graphite, against 85 K for guessing their median. Many of the published ones are only upper bounds, and one is disputed. On the old cases, which are no test of the changes, it grew the metal in 19 of the 24 that did (RPBE in 4, and rev-vdW-DF2 in 2 if every adsorbate crowds every other), and wrongly in 3 of the 11 that didn't. It was off by 78 K (16%; +58 K) in 18 lowest reported temperatures of growth, against 47 K for guessing, and by 267 K (50%; +255 K) in 8 of decomposition, or 126 K (24%; +37 K) with graphite, against 86 K. Temperatures outside 50 to 650 °C count as those ends, and without graphite 9 of the 15 precursors didn't decompose below 650 °C. Most of the processes that grew the metal burn the ligands of Ru, Rh or Ir, and none confirms the model's growth from a chloride, or of a silicide or an aluminide.", "Against the tabulated enthalpies of 26 whole reactions of 12 precursors (halides, carbonyls and RuO₄), for each molecule of precursor, the mean absolute error was 1.57 eV (47% of the mean size) in rev-vdW-DF2, 1.59 (47%) in r²SCAN+rVV10, 1.94 (57%) in optB88-vdW and 1.76 (52%) in RPBE. Every one was too far uphill in every method, so the methods' spread doesn't show this error. VASP repeated three of them in all but RPBE, and was a further 0.05 to 0.36 eV uphill (2% to 13% of the error). In rev-vdW-DF2, 93 differences between them of over 0.3 eV (5.1 on average) were 15% off, and 95% had the right sign. So rev-vdW-DF2 missed our pass mark (0.5 eV and 15%). For 3 that burn two precursors' ligands, the mean absolute error was 5.53 eV (8.9% of the mean size) in rev-vdW-DF2, 4.46 (7.1%) in r²SCAN+rVV10, 5.67 (9.1%) in optB88-vdW and 4.88 (7.8%) in RPBE. So rev-vdW-DF2 missed our pass mark (the same).", "Against 15 barriers of small molecules on Ru, Rh, Ir and NiAl, derived from measurements (three are those of functionals that match molecular beams, one of them RPBE), the mean absolute error was 0.41 eV (46% of the mean size) in rev-vdW-DF2, 0.50 (55%) in r²SCAN+rVV10, 0.35 (39%) in optB88-vdW and 0.16 (18%) in RPBE. On average rev-vdW-DF2 put the 7 from the gas 0.56 eV (77%) too low, the 5 splittings on the surface 0.29 eV (31%) too low and the 3 recombinations 0.28 eV (22%) too high. In rev-vdW-DF2, 29 differences between them of over 0.2 eV (0.87 on average) were 58% off, and 86% had the right sign. So rev-vdW-DF2 missed our pass mark (0.2 eV and 25%, with differences under 50% off and 85% right in sign). RPBE met it. Trends between faces are barely tested. No measured case had a halogen, a precursor or a large ligand, or was on Mo or a silicide.", "Against 9 binding energies of H, O and small molecules on Ru, Rh and Ir, derived from measurements, the mean absolute error was 0.33 eV (29% of the mean size) in rev-vdW-DF2, 0.49 (43%) in r²SCAN+rVV10, 0.33 (29%) in optB88-vdW and 0.29 (25%) in RPBE. In rev-vdW-DF2, all of them were too strong. RPBE's error is mostly that of NH₃ and two alkanes, which it binds too weakly or not at all. In rev-vdW-DF2, 7 differences between them of over 0.2 eV (0.61 on average) were 25% off, and 100% had the right sign. So rev-vdW-DF2 missed our pass mark (0.2 eV and 25%, with differences under 50% off and 85% right in sign). Trends between faces are barely tested. No measured case had a halogen, a precursor or a large ligand, or was on Mo or a compound."], "this_network": {"fragments": 51, "steps": {"with a saddle": 78, "with no saddle on their lowest proposed path": 4, "with an estimated top": 5, "dropped, since a fragment of theirs falls apart by itself": 1}, "layers": 12}, "how_steps_are_given": "Each functional's list is the reaction energy and the barrier (electronic, in eV), and log10 of the rate constant per second at 200, 300 and 400 °C. All are for the bare face, and count from reactants that lie apart, so crowding changes them. A rate is the constant times each reactant's coverage, and a landing's is for one site at its dose's pressure. The bonds and the prefactor are rev-vdW-DF2's, and the prefactor goes with the electronic barrier at 300 °C. The lists of fastest steps rank only scissions, chosen transfers and desorption, and not additions or most other reverse steps, which may be faster.", "cycle": {"simulation": "rev-vdW-DF2's at 275 °C", "outcome": "self-limited growth", "its last cycle's balance for each Ru atom, to two figures, without traces but with side reactions, which an endless supply of gas can make huge": "0.31 [RuCl2(CO)3]2(g) + 0.38 RuCl2(CO)3(g) + 250 HCOOH(g) → Ru(s) + 250 CO2(g) + 9.1 CO(g) + 250 H2(g) + 2 HCl(g) + 6.1 H2O(g)", "route": "One closed route along that cycle's net flows, for one unit of Ru. Others run beside it, so its net reaction needn't be the balance.", "net": {"reaction": "1/2 [RuCl2(CO)3]2(g) + HCOOH(g) → Ru(s) + CO2(g) + 3 CO(g) + 2 HCl(g)", "electronic energy, and free energy at 200, 300 and 400 °C with each gas at 1 bar, in eV": {"rev-vdW-DF2": [3.18, -0.22, -0.84, -1.46], "r²SCAN+rVV10": [3.55, 0.15, -0.47, -1.09], "optB88-vdW": [3.23, -0.17, -0.79, -1.41], "RPBE": [2.52, -0.88, -1.5, -2.12]}, "agreement": "The functionals agree on the sign at 300 °C, where they differ by up to 1.03 eV, or 114% of its mean size.", "by_other_methods": {"about": "Enthalpy at 298 K, partly from measurement. The gases and the solid's free atoms are in each method, in Gaussians, with rev-vdW-DF2's vibrations. The atoms condense by their elements' measured enthalpies of sublimation (CRC Handbook, 2000), and a compound forms from its elements in rev-vdW-DF2. It has no spin–orbit coupling, whose lowering of a heavy atom would put deposition further downhill. No rate or simulation uses it. Against the tabulated enthalpies of 12 reductions of gaseous halides and oxides by H₂, the mean absolute error was 0.46 eV (20% of the mean size) in ωB97M-V, 0.55 (23%) in ωB97M(2) and 0.35 (15%) in CCSD(T). So ωB97M-V missed our pass mark (0.5 eV and 15%). On the 26 reactions by which the slabs' methods were checked, the mean absolute error was 0.72 eV (21% of the mean size) in ωB97M-V, 0.85 (25%) in ωB97M(2) and 0.32 (9.4%) in CCSD(T). On the 3 that burn ligands, the mean absolute error was 1.68 eV (2.7% of the mean size) in ωB97M-V, 1.68 (2.7%) in ωB97M(2) and 0.32 (2.1%) in CCSD(T) (on the 1 that gave a value). No scored case had Rh or Ir.", "enthalpy_at_25_°C_eV": {"CCSD(T)": 1.96, "ωB97M-V": 1.67, "ωB97M(2)": 2.36}}}, "doses": [{"dose": "[RuCl2(CO)3]2", "sum": "1/2 [RuCl2(CO)3]2(g) → Ru(s) + 3 CO(g) + 2 Cl*", "steps": [{"step": "[RuCl2(CO)3]2(g) → 2 RuCl2(CO)3*", "times": "1/2", "rev-vdW-DF2": [-7.79, 0.0, 3.6, 3.4, 2.5], "r²SCAN+rVV10": [-8.65, 0.0, 3.6, 3.5, 3.3], "optB88-vdW": [-7.53, 0.0, 3.6, 3.5, 2.9], "RPBE": [-4.23, 0.0, 0.7, -1.3, -2.7]}, {"step": "RuCl2(CO)3* → RuCl2(CO)2* + CO*", "note": "In DFT further bonds parted beyond its top.", "rev-vdW-DF2": [-0.64, 0.2, 10.5, 10.9, 11.1], "r²SCAN+rVV10": [-0.75, 0.15, 11.0, 11.3, 11.5], "optB88-vdW": [-0.64, 0.2, 10.5, 10.9, 11.1], "RPBE": [-0.65, 0.19, 10.6, 11.0, 11.2], "bonds_at_the_saddle": "Ru–C 3.13 Å", "log10_prefactor": 12.7}, {"step": "RuCl2(CO)2* → RuCl2(CO)* + CO*", "rev-vdW-DF2": [0.32, 0.51, 8.2, 9.2, 9.8], "r²SCAN+rVV10": [0.33, 0.54, 7.9, 8.9, 9.6], "optB88-vdW": [0.36, 0.52, 8.2, 9.1, 9.8], "RPBE": [0.26, 0.52, 8.1, 9.1, 9.7], "bonds_at_the_saddle": "Ru–C 3.18 Å", "log10_prefactor": 13.7}, {"step": "RuCl2(CO)* → RuCl2* + CO*", "rev-vdW-DF2": [-0.4, 0.15, 11.1, 11.4, 11.7], "r²SCAN+rVV10": [-0.45, 0.12, 11.4, 11.7, 11.9], "optB88-vdW": [-0.48, 0.1, 11.7, 11.9, 12.1], "RPBE": [-0.68, 0.0, 12.7, 12.7, 12.8], "bonds_at_the_saddle": "Ru–C 2.41 Å", "log10_prefactor": 12.7}, {"step": "RuCl2* → RuCl* + Cl*", "rev-vdW-DF2": [-0.32, 0.3, 9.5, 10.0, 10.4], "r²SCAN+rVV10": [-0.29, 0.32, 9.3, 9.9, 10.3], "optB88-vdW": [-0.29, 0.33, 9.2, 9.8, 10.2], "RPBE": [-0.48, 0.38, 8.6, 9.3, 9.8], "bonds_at_the_saddle": "Ru–Cl 3.02 Å", "log10_prefactor": 12.7}, {"step": "RuCl* → Ru* + Cl*", "rev-vdW-DF2": [-0.14, 0.43, 7.8, 8.6, 9.1], "r²SCAN+rVV10": [-0.18, 0.39, 8.2, 8.9, 9.4], "optB88-vdW": [-0.07, 0.47, 7.3, 8.2, 8.8], "RPBE": [0.21, 0.77, 4.1, 5.5, 6.5], "bonds_at_the_saddle": "Ru–Cl 2.69 Å", "log10_prefactor": 12.3}, {"step": "CO* → CO(g)", "times": "3", "rev-vdW-DF2": [2.03, 2.03, -5.3, -1.7, 0.8], "r²SCAN+rVV10": [2.22, 2.22, -7.3, -3.4, -0.6], "optB88-vdW": [1.99, 1.99, -4.8, -1.3, 1.1], "RPBE": [1.65, 1.65, -1.2, 1.7, 3.7], "log10_prefactor": 16.2}, {"step": "Ru* → Ru(s)", "reaction_energy_eV": {"rev-vdW-DF2": -1.34, "r²SCAN+rVV10": -1.37, "optB88-vdW": -1.26, "RPBE": -1.24}}]}, {"dose": "HCOOH", "sum": "HCOOH(g) + 2 Cl* → CO2(g) + 2 HCl(g)", "steps": [{"step": "HCOOH(g) → HCOOH*", "rev-vdW-DF2": [-0.84, 0.0, 5.1, 5.0, 5.0], "r²SCAN+rVV10": [-1.02, 0.0, 5.1, 5.0, 5.0], "optB88-vdW": [-0.86, 0.0, 5.1, 5.0, 5.0], "RPBE": [-0.19, 0.0, 3.1, 2.9, 2.8]}, {"step": "HCOOH* → HCOO* + H*", "rev-vdW-DF2": [-1.07, 0.31, 11.7, 12.0, 12.2], "r²SCAN+rVV10": [-1.23, 0.32, 11.6, 11.9, 12.1], "optB88-vdW": [-1.06, 0.33, 11.6, 11.9, 12.1], "RPBE": [-0.86, 0.39, 10.9, 11.4, 11.7], "bonds_at_the_saddle": "O–H 1.45 Å", "log10_prefactor": 14.7}, {"step": "HCOO* → CO2* + H*", "rev-vdW-DF2": [0.19, 0.72, 6.8, 7.8, 8.6], "r²SCAN+rVV10": [0.12, 0.65, 7.5, 8.4, 9.1], "optB88-vdW": [0.33, 0.85, 5.4, 6.7, 7.6], "RPBE": [0.35, 0.86, 5.3, 6.6, 7.6], "bonds_at_the_saddle": "C–H 1.45 Å", "log10_prefactor": 14.2}, {"step": "CO2* → CO2(g)", "rev-vdW-DF2": [0.5, 0.5, 10.9, 11.8, 12.4], "r²SCAN+rVV10": [0.74, 0.74, 8.3, 9.7, 10.6], "optB88-vdW": [0.45, 0.45, 11.4, 12.2, 12.8], "RPBE": [-0.37, 0.0, 13.0, 13.1, 13.1], "log10_prefactor": 16.2}, {"step": "HCl* → HCl(g)", "times": "2", "rev-vdW-DF2": [0.36, 0.36, 10.6, 11.1, 11.4], "r²SCAN+rVV10": [0.47, 0.47, 9.4, 10.1, 10.6], "optB88-vdW": [0.37, 0.37, 10.5, 11.1, 11.4], "RPBE": [-0.12, 0.0, 13.0, 13.1, 13.1], "log10_prefactor": 14.3}, {"step": "Cl* + OH* → HCl* + O*", "times": "2", "rev-vdW-DF2": [1.27, 1.27, 1.4, 3.4, 4.8], "r²SCAN+rVV10": [1.38, 1.38, 0.3, 2.5, 4.0], "optB88-vdW": [1.22, 1.22, 1.9, 3.8, 5.1], "RPBE": [1.12, 1.12, 2.5, 4.3, 5.5], "bonds_at_the_saddle": "Cl–H 1.41 Å, H–O 1.52 Å", "log10_prefactor": 14.6}, {"step": "H* + O* → OH*", "times": "2", "rev-vdW-DF2": [0.73, 1.64, -3.7, -0.7, 1.5], "r²SCAN+rVV10": [0.81, 1.77, -5.1, -1.8, 0.5], "optB88-vdW": [0.7, 1.64, -3.7, -0.7, 1.5], "RPBE": [0.67, 1.62, -3.5, -0.5, 1.6], "bonds_at_the_saddle": "O–H 1.33 Å", "log10_prefactor": 13.8}]}]}, "competing_reactions": {"fastest_steps_of_each_reactant_and_ligand": {"RuCl2(CO)3*": [{"step": "RuCl2(CO)3* → RuCl(CO)3* + Cl*", "note": "In DFT further bonds parted beyond its top.", "rev-vdW-DF2": [-0.9, 0.03, 12.0, 12.1, 12.1], "r²SCAN+rVV10": [-1.03, 0.02, 12.1, 12.1, 12.1], "optB88-vdW": [-0.8, 0.03, 12.0, 12.0, 12.1], "RPBE": [-0.64, 0.01, 12.2, 12.2, 12.2], "bonds_at_the_saddle": "Ru–Cl 3.18 Å", "log10_prefactor": 12.3}, {"step": "RuCl2(CO)3* → RuCl2(CO)2* + CO*", "values": "as above"}, {"step": "RuCl2(CO)3* + H* → RuCl(CO)3* + HCl*", "note": "Its top isn't a converged saddle, but is held where a learned potential's was.", "rev-vdW-DF2": [1.11, -5.7, -2.4, -0.1], "r²SCAN+rVV10": [1.15, 1.88, -7.4, -3.8, -1.3], "optB88-vdW": [1.13, 1.66, -5.0, -1.8, 0.4], "RPBE": [1.14, 1.49, -3.2, -0.3, 1.7], "log10_prefactor": 12.8}, {"step": "RuCl2(CO)3* → RuCl2(CO)3(g)", "rev-vdW-DF2": [4.84, 4.84, -33.4, -24.5, -18.3], "r²SCAN+rVV10": [5.38, 5.38, -39.2, -29.3, -22.4], "optB88-vdW": [4.75, 4.75, -32.5, -23.7, -17.6], "RPBE": [2.7, 2.7, -10.6, -5.7, -2.3], "log10_prefactor": 18.0}], "HCOOH*": [{"step": "HCOOH* → HCOO* + H*", "values": "as above"}, {"step": "HCOOH* → COOH* + H*", "rev-vdW-DF2": [-0.73, 0.22, 10.9, 11.1, 11.2], "r²SCAN+rVV10": [-0.86, 0.06, 12.6, 12.6, 12.5], "optB88-vdW": [-0.64, 0.34, 9.6, 10.1, 10.4], "RPBE": [-0.55, 0.55, 7.4, 8.3, 8.8], "bonds_at_the_saddle": "C–H 1.35 Å", "log10_prefactor": 13.1}, {"step": "HCOOH* → HCO* + OH*", "rev-vdW-DF2": [-0.51, 0.26, 9.7, 10.1, 10.4], "r²SCAN+rVV10": [-0.65, 0.23, 10.1, 10.4, 10.7], "optB88-vdW": [-0.46, 0.25, 9.8, 10.2, 10.5], "RPBE": [-0.05, 0.57, 6.5, 7.4, 8.1], "bonds_at_the_saddle": "C–O 1.95 Å", "log10_prefactor": 12.4}, {"step": "HCOOH* → HCOOH(g)", "rev-vdW-DF2": [0.84, 0.84, 8.0, 9.4, 10.4], "r²SCAN+rVV10": [1.02, 1.02, 6.1, 7.8, 9.0], "optB88-vdW": [0.86, 0.86, 7.7, 9.2, 10.2], "RPBE": [0.19, 0.19, 13.0, 13.1, 13.1], "log10_prefactor": 16.8}], "CO*": [{"step": "CO* → CO(g)", "values": "as above"}, {"step": "CO* → C* + O*", "rev-vdW-DF2": [-0.25, 2.03, -8.7, -5.1, -2.5], "r²SCAN+rVV10": [-0.44, 2.07, -9.1, -5.4, -2.8], "optB88-vdW": [-0.18, 2.13, -9.8, -5.9, -3.2], "RPBE": [0.21, 2.42, -12.9, -8.5, -5.4], "bonds_at_the_saddle": "C–O 1.77 Å", "log10_prefactor": 12.8}]}, "the_precursor_alone": {"about": "One dose and purge of the precursor on the clean face at 400 °C, in rev-vdW-DF2's simulation.", "gases_given_off_less_taken_up_per_nm2": {"CO(g)": 67, "RuCl2(CO)3(g)": -22, "Cl2(g)": 18, "[RuCl2(CO)3]2(g)": -0.29, "RuCl3(g)": 0.028}, "left_on_each_nm2": {"Cl*": 7.8}, "doubt": "For its gases to leave at 400 °C, the model's crowding has to weaken their binding: Cl2's by at least 2.9 eV. On a real face they may stay, or react in another way.", "one_of_its_routes": "RuCl2(CO)3(g) → Ru(s) + Cl2(g) + 3 CO(g)", "steps": [{"step": "RuCl2(CO)3(g) → RuCl2(CO)3*", "rev-vdW-DF2": [-4.84, 0.0, 1.3, 2.9, 3.6], "r²SCAN+rVV10": [-5.38, 0.0, 0.2, 2.0, 3.1], "optB88-vdW": [-4.75, 0.0, 0.9, 2.5, 3.5], "RPBE": [-2.7, 0.0, 3.7, 3.7, 3.6]}, {"step": "RuCl2(CO)3* → RuCl2(CO)2* + CO*", "values": "as above"}, {"step": "RuCl2(CO)2* → RuCl2(CO)* + CO*", "values": "as above"}, {"step": "RuCl2(CO)* → RuCl2* + CO*", "values": "as above"}, {"step": "RuCl2* → RuCl* + Cl*", "values": "as above"}, {"step": "RuCl* → Ru* + Cl*", "values": "as above"}, {"step": "CO* → CO(g)", "times": "3", "values": "as above"}, {"step": "2 Cl* → Cl2(g)", "note": "No minimum was found for Cl2*, whose pieces stand for it.", "rev-vdW-DF2": [5.22, 5.22, -38.9, -29.4, -22.7], "r²SCAN+rVV10": [5.78, 5.78, -44.9, -34.3, -26.9], "optB88-vdW": [5.14, 5.14, -38.1, -28.7, -22.1], "RPBE": [4.19, 4.19, -28.0, -20.4, -15.0], "log10_prefactor": 16.5}, {"step": "Ru* → Ru(s)", "values": "as above"}]}, "by_thermodynamics": {"about": "Each reactant's most favourable overall reaction by itself or with the film, whatever its rate, among the calculated solids and this network's gases, by rev-vdW-DF2's free energy at 300 °C.", "[RuCl2(CO)3]2": {"reaction": "[RuCl2(CO)3]2(g) → 2 Ru(s) + 3 C(s) + 3 CO2(g) + 2 Cl2(g)", "electronic energy, and free energy at 200, 300 and 400 °C with each gas at 1 bar, in eV": {"rev-vdW-DF2": [2.17, -0.09, -0.54, -0.97], "r²SCAN+rVV10": [2.83, 0.57, 0.13, -0.3], "optB88-vdW": [2.59, 0.33, -0.11, -0.54], "RPBE": [2.49, 0.23, -0.21, -0.65]}, "agreement": "The functionals disagree on the sign at 300 °C, where they differ by up to 0.67 eV, or 271% of its mean size."}, "HCOOH": {"reaction": "HCOOH(g) → 3/4 CO2(g) + 1/4 CH4(g) + 1/2 H2O(g)", "electronic energy, and free energy at 200, 300 and 400 °C with each gas at 1 bar, in eV": {"rev-vdW-DF2": [-0.48, -0.78, -0.84, -0.9], "r²SCAN+rVV10": [-0.51, -0.81, -0.87, -0.93], "optB88-vdW": [-0.5, -0.8, -0.86, -0.92], "RPBE": [-0.62, -0.92, -0.98, -1.04]}, "agreement": "The functionals agree on the sign at 300 °C, where they differ by up to 0.14 eV, or 16% of its mean size."}}, "decomposition_in_the_gas": {"method": "Single points in Gaussian bases in our DFT code, on PBE0-D3(BJ) structures, for the single steps that a search with the learned potential OrbMol-v2 found likeliest. Saddles have transition-state theory's rates, and bonds that break without one a ceiling, from rejoining at every collision. The rates are for 10 Pa of the vapour in 100 Pa of N2, and are forward ones alone, so less is lost where the products rejoin. Surfaces, chains and routes of several steps aren't counted, and can be far faster. Against 5 measured rates of silanes' and aluminium alkyls' eliminations at high pressure, the rates were off by a mean factor of 18.1 in ωB97M-V, 19.8 in PBE0-D3(BJ) and 86.0 in r²SCAN-D4. As free-energy barriers, in ωB97M-V, 8 differences between them of over 0.2 eV (0.68 on average) were 29% off, and 100% had the right sign. So ωB97M-V missed our pass mark (tenfold, with differences under 50% off and 85% right in sign). No transition metal's rate was checked, nor the slowing at low pressure. These rates aren't in the simulation.", "[RuCl2(CO)3]2": {"fastest_at_400_°C": "Ru2Cl4(CO)6 → Ru2Cl4(CO)5 + CO", "doubts": ["Some of these results are doubtful; see the notes after them."], "log10 of a ceiling on the calculated channels' forward rate per second at 200, 300 and 400 °C": {"ωB97M-V": [6.9, 6.8, 6.8], "PBE0-D3(BJ)": [6.9, 6.8, 6.4], "r²SCAN-D4": [6.8, 6.8, 6.2], "ωB97M(2)": [6.9, 6.8, 6.8], "CCSD(T)": [6.9, 6.8, 6.8]}, "note": "The rate also counts the bridged molecule's own channels, which fade as it splits, so it can fall with temperature.", "notes_on_the_results": {"doubts": ["The splitting of Ru2Cl4(CO)6 isn't counted as decomposition. In ωB97M-V, under 0.1% of the formula units in 10 Pa are single RuCl2(CO)3 at 100 °C, and 6.03% at 400 °C. The total lacks their reactions with each other, and the oligomers' own channels, but for a neutral ligand's loss."]}}, "HCOOH": {"fastest_at_400_°C": "HCOOH → H2O + CO", "log10 of the calculated channels' forward rate per second at 200, 300 and 400 °C": {"ωB97M-V": [-18.4, -13.1, -9.4], "PBE0-D3(BJ)": [-18.0, -12.8, -9.1], "r²SCAN-D4": [-16.7, -11.7, -8.2], "ωB97M(2)": [-18.3, -13.0, -9.3], "CCSD(T)": [-18.4, -13.1, -9.3]}}}}, "simulated_growth": {"about": "Simulated every 25 °C. Growth is the metal's atoms a nm² in the last cycle, and counts from 0.15. It's unlimited, as in chemical vapour deposition, if it's over 30 or if a dose of the precursor by itself still deposits over a quarter as much after 200 to 1,900 s of it, on the shared steps, which lack any traps or routes that this cycle's add. That deposit may then still be changing, by tenfold or more. What one reactant deposits otherwise is named at about that share, and etching is a net loss of the metal. Such rates assume an endless supply of gas. Self-limited growth needn't be saturated, since the cycle may clear the residues that stop a reactant by itself. A window is where growth is self-limited, the metal's share of the deposit is within 9 at.% of the film's, the precursor doesn't go on depositing with its residues, and no foreign solid is named. One is named only if it's favoured at the end of every dose (in unlimited growth, of the precursor's), among the elements and the incomplete set of compounds, nearly all binary, that were calculated. The face also has to hold over one atom a nm² of each of its foreign elements, even if only in whole ligands, so a solid may be favoured within a window too. Of several, the one that gains most for each of its atoms is named, though another may be more stable. All four functionals put every checked deposition from a halide, a carbonyl or RuO4 too far uphill, by about half of its enthalpy's mean size, so a lack of growth, or etching, may be false even where they agree.", "doubt": "The precursor's carbon has no sink in the model's main runs, so any that stays shuts the face, and limits the growth by assumption. A lack of deposition by the precursor alone, or a window's upper end, is therefore no sign that it's stable. In the other limit, if its carbon can also become graphite with no barrier, which may be too easy, the precursor alone first goes on depositing at 300 °C in rev-vdW-DF2. Only bare C atoms and chains become graphite, so any other fragments can jam the face, and delay that by over 100 K. RuCl3 (which is assumed to be as volatile as RuI3) leaves as fast as its vapour pressure in the model allows at 425 to 475 °C in rev-vdW-DF2; 375 to 550 °C in r²SCAN+rVV10; 425 to 525 °C in optB88-vdW. That rate is an upper bound, and the pressure can be several powers of ten off, so any etching, onset or end of growth there is unsure. Whether rev-vdW-DF2 has a window rests on which adsorbates are assumed to crowd each other.", "rev-vdW-DF2": {"outcomes": {"50 to 225 °C": "no growth of Ru", "250 to 275 °C": "self-limited growth", "300 to 375 °C": "unlimited growth, with solid RuO2 favoured", "400 to 650 °C": "unlimited growth"}, "°C": [100, 150, 200, 250, 300, 350, 400], "Ru in a cycle": [0, 0, 0.013, 0.17, 0.95, 1.3, 3.8], "Ru from the precursor alone, with no sink for its carbon": [0, 0, 0, 0.019, 0.3, 2.7, 18], "Ru from the precursor alone, if its residues can form solids, and its carbon graphite, with no barrier": [0, 0, 0, 0.019, 0.3, 2.7, 18], "still_changing_in_the_last_cycle": "50 °C", "C left in broken ligands by its first dose": [0, 0, 0, 0, 0, 0, 0], "at_225_°C_where_the_cycles_give_no_growth": {"left_on_each_nm2": {"Cl*": 8.6}, "most_limiting_step": "Cl* + H* → HCl*, in the dose and purge of HCOOH. Its barrier on the bare face is 2.15 eV. Made ten times faster both ways, it raises the growth a few cycles later from 0.05 to 0.3, the most of 14 tried that pile up no residue. Over the last 20 of 200 more cycles the mean growth is 0.3 with that haste, and 0.05 without."}}, "r²SCAN+rVV10": {"outcomes": {"50 °C": "no growth of Ru", "75 to 125 °C": "no growth of Ru, with solid RuO2 favoured", "150 to 250 °C": "no growth of Ru", "275 to 325 °C": "self-limited growth", "350 to 550 °C": "unlimited growth, with solid RuO2 favoured", "575 to 650 °C": "unlimited growth"}, "°C": [100, 150, 200, 250, 300, 350, 400], "Ru in a cycle": [0, 0, 0.019, 0.11, 0.2, 0.27, 0.43], "Ru from the precursor alone, with no sink for its carbon": [0, 0, 0, 0, 0.011, 0.17, 1.4], "Ru from the precursor alone, if its residues can form solids, and its carbon graphite, with no barrier": [0, 0, 0, 0, 0.011, 0.17, 1.4], "still_changing_in_the_last_cycle": "225 °C", "earlier_cycles_that_did_grow_where_the_last_doesn't,_if_ten_or_more": {"250 °C": 16}, "C left in broken ligands by its first dose": [0, 0, 0, 0, 0, 0, 0], "at_250_°C_where_the_cycles_give_no_growth": {"left_on_each_nm2": {"O*": 14, "H*": 0.09}, "most_limiting_step": "H* + O* → OH*, in the dose and purge of HCOOH. Its barrier on the bare face is 1.77 eV. Made ten times faster both ways, it raises the growth a few cycles later from 0.11 to 0.32, the most of 17 tried that pile up no residue. Over the last 20 of 200 more cycles the mean growth is 0.32 with that haste, and 0.11 without."}}, "optB88-vdW": {"outcomes": {"50 to 225 °C": "no growth of Ru", "250 to 300 °C": "self-limited growth", "325 to 475 °C": "unlimited growth, with solid RuO2 favoured", "500 to 650 °C": "unlimited growth"}, "°C": [100, 150, 200, 250, 300, 350, 400], "Ru in a cycle": [0, 0, 0.022, 0.22, 0.94, 1.3, 3.1], "Ru from the precursor alone, with no sink for its carbon": [0, 0, 0, 0.0072, 0.14, 1.5, 12], "Ru from the precursor alone, if its residues can form solids, and its carbon graphite, with no barrier": [0, 0, 0, 0.0072, 0.14, 1.5, 12], "C left in broken ligands by its first dose": [0, 0, 0, 0, 0, 0, 0], "at_225_°C_where_the_cycles_give_no_growth": {"left_on_each_nm2": {"Cl*": 8.7, "O*": 0.084}, "most_limiting_step": "Cl* + H* → HCl*, in the dose and purge of HCOOH. Its barrier on the bare face is 2.04 eV. Made ten times faster both ways, it raises the growth a few cycles later from 0.074 to 0.42, the most of 14 tried that pile up no residue. Over the last 20 of 200 more cycles the mean growth is 0.41 with that haste, and 0.074 without."}}, "RPBE": {"outcomes": {"50 to 250 °C": "no growth of Ru", "275 to 350 °C": "self-limited growth", "375 to 650 °C": "unlimited growth"}, "°C": [100, 150, 200, 250, 300, 350, 400], "Ru in a cycle": [0, 0, 0, 0.07, 0.48, 1.4, 2.1], "Ru from the precursor alone, with no sink for its carbon": [0, 0, 0, 0, 0.038, 0.3, 1.9], "Ru from the precursor alone, if its residues can form solids, and its carbon graphite, with no barrier": [0, 0, 0, 0, 0.038, 0.3, 1.9], "still_changing_in_the_last_cycle": "400 to 450 °C", "C left in broken ligands by its first dose": [0, 0, 0, 0, 0, 0, 0], "at_250_°C_where_the_cycles_give_no_growth": {"left_on_each_nm2": {"Cl*": 6.8}, "most_limiting_step": "HCOOH* → HCOO* + H*, in the dose and purge of HCOOH. Its barrier on the bare face is 0.39 eV. Made ten times faster both ways, it raises the growth a few cycles later from 0.07 to 0.25, the most of 15 tried that pile up no residue. Over the last 20 of 200 more cycles the mean growth is 0.25 with that haste, and 0.069 without."}}, "rev-vdW-DF2, if every adsorbate crowds every other": {"50 to 250 °C": "no growth of Ru", "275 to 650 °C": "unlimited growth"}, "rev-vdW-DF2, if a metal atom can join or leave the film with one halogen, as at a kink": {"50 to 225 °C": "no growth of Ru", "250 to 275 °C": "self-limited growth", "300 to 375 °C": "unlimited growth, with solid RuO2 favoured", "400 to 650 °C": "unlimited growth"}}, "one_simulated_cycle": {"about": "Cycle 47 of rev-vdW-DF2's simulation at 275 °C, on each nm². Only the largest amounts are given.", "doses": [{"dose": "[RuCl2(CO)3]2", "gases_given_off_less_taken_up": {"CO(g)": 2.2, "CO2(g)": 0.58, "RuCl2(CO)3(g)": -0.35, "[RuCl2(CO)3]2(g)": -0.29, "Cl2(g)": 0.0092}, "left_after_its_purge": {"O*": 11, "Cl*": 1.9}}, {"dose": "HCOOH", "gases_given_off_less_taken_up": {"HCOOH(g)": -240, "CO2(g)": 230, "H2(g)": 230, "CO(g)": 6.3, "H2O(g)": 5.7, "HCl(g)": 1.9}, "left_after_its_purge": {"O*": 11, "Cl*": 0.079}}]}, "simulated_window_up_to_400_°C": {"rev-vdW-DF2": "250 to 275 °C", "r²SCAN+rVV10": "275 to 325 °C", "optB88-vdW": "250 to 300 °C", "RPBE": "275 to 350 °C", "agreement": "All have one, and share 275 °C.", "rev-vdW-DF2, if every adsorbate crowds every other": "none", "rev-vdW-DF2, if a metal atom can join or leave the film with one halogen, as at a kink": "250 to 275 °C", "what the precursor's own deposition leaves of each window if its carbon can also become graphite with no barrier": {"rev-vdW-DF2": "250 to 275 °C", "r²SCAN+rVV10": "275 to 325 °C", "optB88-vdW": "250 to 300 °C", "RPBE": "275 to 350 °C"}, "solids_within_a_cycle": "At 275 °C rev-vdW-DF2 favours solid RuO2 after [RuCl2(CO)3]2, by 0.04 eV an atom. The model keeps such atoms on top, for another dose to remove, so a real film may be less pure, or that solid."}}